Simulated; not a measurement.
{"formula": "Mg3Te2Se", "space_group": "Cc", "property": "point defect", "of": {"defect": "Se on Te's site", "site": ["Te", "4a", 0.3874, 0.254, 0.6392]}, "method": {"name": "r²SCAN+rVV10 supercell at one k-point, searched from several starting structures in PBEsol, corrected for its size, and set against HSE06's band edges", "program": "VASP 6.6.1, with our DFT code for the band edges and the permittivity, and pydefect 0.10.1 for the correction", "known_error": "This sort of defect wasn't checked systematically, but donors' levels deeper than 0.1 eV were 0.4 eV from measured ones on average, and anion vacancies' 0.6 eV, and localised holes were up to 0.8 eV too deep; formation energies were 0.5 eV off for Schottky and Frenkel pairs, nearly all in halides, and a like calculation of neutral oxygen vacancies was 0.8 eV off."}, "notes": ["The remaining notes are on the crystal's structure and ground state.", "The gap in r²SCAN+rVV10 is typically 20 to 30% too narrow, by our tests.", "With spin–orbit coupling a gap in r²SCAN+rVV10 is usually too narrow, so it needn't be nearer the real one than the gap without."], "caution": "Some of these results are doubtful; see the notes after them.", "values": {"host_band_gap_eV": 3.2, "stable_charges": [1, 0], "transition_levels": [{"charges": "+1/0", "above_valence_band_eV": 0.13, "below_conduction_band_eV": 3.07}], "formation_energy_with_fermi_level_at_valence_band_top_eV": {"+1": -0.04, "0": 0.08}, "formation_energy_with_fermi_level_in_mid_gap_eV": 0.08, "growth_for_these_energies": {"favours_the_defect": "most", "chemical_potentials_from_elements_at_0_K_eV": {"Se": -0.98, "Te": -0.09}, "in_equilibrium_with": ["the phases into which the crystal would decompose, in its place", "solid MgSe from the Materials Project", "solid MgTe from the Materials Project"]}, "unpaired_electrons": {"+1": 1, "0": 0}}, "structure": {"cell": {"a": 7.672, "b": 13.301, "c": 7.658, "beta": 109.33}, "sites": [["Mg", "4a", 0, 0.0735, 0], ["Mg", "4a", 0.0055, 0.239, 0.5225], ["Mg", "4a", 0.0302, 0.416, 0.023], ["Te", "4a", 0.3851, 0.0843, 0.1393], ["Te", "4a", 0.3874, 0.254, 0.6392], ["Se", "4a", 0.3868, 0.4202, 0.1406]], "relaxed_in": "r²SCAN+rVV10", "starting_structure": "a calculated one from the Alexandria database"}, "ground_state": {"method": "r²SCAN+rVV10", "program": "our DFT code", "energy_above_hull_meV_per_atom": 18, "magnetic_order": "none"}, "notes_on_the_results": {"notes": ["Charges from +2 to −2 were calculated, in a supercell of 48 atoms whose images lie 11.7 Å apart. There, at one mean-value k-point, away from Γ, VASP relaxed 17 defect structures with PBEsol, and then, with r²SCAN+rVV10, the best at each charge that the defect held. A relaxation stops, often at its first step in the second functional, once it is predicted to gain under 4 meV more in the first or 8 meV in the second, and that gain is counted. One that runs out of steps may have up to 50 meV left. The size correction (after Kumagai and Oba) uses a static permittivity of 7.1. Of two sites it is on the one that is lowest at a charge of 0, by 0.01 eV in PBEsol. Its other charges were started only there, and on another site its levels may differ.", "Aligned by the mean electrostatic potential, HSE06's valence-band top lies 0.29 eV below r²SCAN+rVV10's, and its conduction-band bottom 0.01 eV below r²SCAN+rVV10's, whose gap is 2.93 eV with the supercell's settings. These values leave out spin–orbit coupling, which narrows the ground state's gap by 0.19 eV. Unless it is said below, a deep level stays put while those edges move, so its depth changes by that edge's shift.", "At the level (+1/0) the hole is localised on a single Te (one with 4 Mg neighbours), though it is at the point of spreading. Its energy is taken from the orbital that it empties, in the distorted cell with that orbital filled, since r²SCAN would spread it out, and moves with the valence-band top from r²SCAN to HSE06. In our tests holes that spread this far over their neighbours came out 0.2 to 0.3 eV too deep in a cell of the usual size.", "At a charge of 0, it has 4 Mg at 2.61 Å, where Te had 4 Mg at 2.78 Å. At a charge of +1 the defect has the localised hole. 39% of its orbital is on one Te, with 31% in all on three more Te, up to 4.4 Å away. The first Te's 4 bonds to Mg, of 2.79 Å, lengthen by between 0.06 and 0.21 Å.", "These energies put the crystal 18 meV per atom above its competing phases of other formulas, which is within the functional's error, so it is taken as level with them, which narrows the chemical potentials' range or fixes them.", "At a charge of −2 at least one starting structure didn't settle, or rearranged the whole cell, and is left out.", "These further numbers aren't settled. The distortion that traps the hole costs 0.29 eV, so that its light would peak at 2.78 eV.", "With the Fermi level at the valence-band top, the formation energy is 7.74 eV at a charge of −2. By these runs that charge is never stable, and in a larger cell the defect may not keep it.", "With the Fermi level less than 0.04 eV above the valence-band top its energy is below zero, so it would form until it had pushed the Fermi level back.", "At a charge of +1 the hole is no deeper than so loose a carrier can come out too deep, so it may not be localised at all. An electron that might trap itself beside it wasn't sought. Only the nearest neighbours are listed, so longer bonds may be left out. HSE06 often makes so wide a gap too narrow, by a few tenths of an eV or, in the widest, by over 2 eV, so levels may lie further from one edge or both than is given, and one just inside the true gap may be missed. The edges' error also passes into the formation energies of charged states, and of those with a shallow or localised carrier."]}, "run_times": {"this_property": ["Our DFT code, r²SCAN single point, 2 runs (12 atoms): 9 s (3×3×3 k-mesh) and 24 s (5×5×5 k-mesh) on 4 vCPUs (AMD EPYC).", "Our DFT code, r²SCAN single point with band energies (12 atoms, 3×3×3 k-mesh, bands at 72 k-points): 13 s on 16 vCPUs (AMD EPYC).", "Our DFT code, r²SCAN single point with band energies (12 atoms, 3×3×3 k-mesh, bands at 13 k-points): 17 s on 4 vCPUs (AMD EPYC).", "Our DFT code, HSE06 single point with band energies (12 atoms, 20 k-points, bands at 2 k-points): 1.7 min on 16 vCPUs (AMD EPYC).", "Our DFT code, r²SCAN single point with band energies (12 atoms, 4×4×4 k-mesh, bands at 4 k-points): 24 s on 4 vCPUs (AMD EPYC).", "Our DFT code, r²SCAN DFPT Γ-point phonons, permittivity and Born charges with their ground state (12 atoms, 3×3×3 k-mesh, further k-points of its own for the field's response): 80 s on 16 vCPUs (AMD EPYC).", "pydefect, finite-size charge corrections, 18 runs: 2 to 4 s each on 4 vCPUs (AMD EPYC), summing to 47 s.", "Its runs, timed or not, include those on the perfect crystal, and any on an element, but not those behind its hull of competing phases."]}}